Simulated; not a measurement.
{"film": "NiSi2", "face": "NiSi₂(111)", "precursor": "Ni(dmap)2", "co_reactants": ["SiH4", "H2"], "abbreviations": {"Hdmap": "1-dimethylamino-2-propanol, C5H13NO", "dmap": "1-dimethylamino-2-propoxide, C5H12NO"}, "about": "A calculated cycle of thermal atomic layer deposition (ALD), in growth on one face of the film itself, so it says nothing of nucleation on another material. Its values are calculated, and use a measurement only where they say so. The precursor and the process may never have been tried, and volatility wasn't calculated. * marks an adsorbed species, (g) a gas and (s) a solid. Formulas show which atoms are joined, and no multiple bonds.", "caveat": "In rev-vdW-DF2's tests of this slab with Cl, CO and an adatom, a finer k-mesh than the energies' moved an energy of adsorption by up to 0.02 eV (2.5%), a wider cell (where the site was the same) by 0.009 eV (1.1%), and more held layers by 0.01 eV (1.2%), where the percentages are of those energies' mean size.", "series": ["Thermal ALD on NiSi₂(111) with SiH4 and then H2, in which the metal's precursor changes", "Thermal ALD on NiSi₂(111) from Ni(dmap)2, in which the co-reactant changes", "Thermal ALD from Ni(dmap)2 and SiH4 and then H2, in which the film or its face changes"], "conditions": "Ni(dmap)2 at 10 Pa for 2 s, then SiH4 at 100 Pa for 10 s, then H2 at 100 Pa for 10 s, each followed by 5 s in vacuum.", "method": {"slab": "The slab was cut from the crystal at rev-vdW-DF2's lattice (a = 5.437 Å), and is 10.9 Å thick, with its lowest 50% of atoms held and Si outermost. In rev-vdW-DF2 it had the lowest surface energy of 18 endings of 9 low-index faces that aren't polar, each in its smallest cell, at chemical potentials midway between those of the film's equilibria with its two neighbouring solids.", "dft": "Plane-wave PAW DFT in our DFT code. Each adsorbed fragment and each step was calculated alone on a slab about 11 to 14 Å wide. Learned potentials proposed poses and paths, and rev-vdW-DF2 gave the structures and the adsorbates' harmonic vibrations. r²SCAN+rVV10, optB88-vdW and RPBE are single points on those. optB88-vdW is close kin to rev-vdW-DF2, so their agreement shows little. RPBE has no dispersion, and can leave a molecule unbound on those structures, which acts as a false barrier to its landing, so its kinetics means little for bulky precursors.", "network": "The steps were listed by rule: the loss of each ligand, the scissions of small fragments, chosen transfers of H and of ligands, and the ways to volatile products. A step outside that list may be faster. A metal complex or silane that any of our cycles doses is taken only in the pose in which it lands, even where a step makes it on the face. Some have a form that is lower by 0.2 to about 2 eV, so such a step can be far too slow. A larger ligand breaks down only by the one or two routes that a rough search with the learned potential PET-MAD found easiest, and takes H in one order. That choice matters: for one Ru precursor, adding other cycles' carbon fragments cut the growth 7 to 600 times, and the precursor's own deposition thousands of times.", "rates": "Harmonic transition-state theory, on the adsorbates' own modes less a saddle's lowest, with those under 50 cm⁻¹ raised to that, and ideal gases with their full entropy. There's no tunnelling, and equivalent paths count once. Diffusion and a molecule's landing in its adsorbed state are assumed to have no barrier. An atom joins or leaves a solid, with no barrier, as a bare adatom. On a flat face a lone one usually lies well above the solid, so the last ligand may leave more easily at a real step or island. A metal atom can also do so with one of the face's O, as at a kink, and in a further run with one halogen. Either can give etching, which may or may not be real. Where DFT's layers of a compound film's own elements, or of Al or Zn, gather into islands, atoms also pass straight between those and the solids, which can speed etching as well as growth, though a step's values are a lone adatom's. Other atoms first have to leave theirs.", "simulation": "Our own mean-field rate equations, with 15 sites a nm² and nothing fitted to measurements, ran from the clean face for up to 100 cycles. Residues can go on building up for thousands, so even a growth that isn't marked as still changing may later fall, or stop. By-products never return, one with a metal, Si or B but no C or H leaves no faster than its vapour pressure in that functional allows (where it isn't also a reactant, and the calculated solids and 100 Pa of O2 can make it up; RPBE's is often many powers of ten above the others', and can give false etching), and the face keeps its structure. In a cycle, residues stay on top and block the face, and a solid that their chemical potentials favour is only noted. The precursor was also run by itself, on the steps that all its cycles on this face share, and once more with its metal's carbides, nitrides, oxides and phosphides free to grow and one atomic layer of the film within reach. Any carbon of its own can also become graphite, with no barrier, in a third such run, and in no other. In those three its own O, and its N except on a nitride, are crowded as its other fragments are. No other solid has a surface of its own, so the model can miss the growth of an oxide that ends a real window. The cycles ended sooner only where they repeated exactly, or were very slow to integrate. Any others are marked as still changing if their deposit varied by over 5% plus 0.005 atoms a nm² in the last 30, unless they swing. A swing's mean can depend on the time steps. The metal and each calculated compound of the film's two elements can grow, with no barrier to nucleation or to mixing, though a bare metal atom reaches a compound only through its pure solid, and one atomic layer of the earlier film can react in each cycle, or in the whole of a reactant's run by itself. Many windows rest on that depth. Si or B that nothing takes up stays adsorbed, so its dose limits itself by assumption. Bare foreign adatoms that are under 1e-20 a site name no solid, unless the face also holds islands of them, or bare carbon chains.", "crowding": "A fragment's binding weakens as in DFT's layers of it, or of one with the same two or more atoms other than H, and steeply beyond the densest, which a small cell can make too sharp for a large ligand. Any other, and NH3, is raised by the layer's spreading pressure times its van der Waals footprint, and if it's volatile by at most its binding. Any attraction in DFT's layers is left out, unless single atoms gather into islands. A gas with a calculated vapour pressure counts as volatile above 1e-4 Pa, a sharp switch that can itself start or stop the growth. Only this cycle's own layers lend their curves, so another cycle on this face may crowd the same fragment differently. A molecule that may lie on top of the layer takes almost no room, so one that evaporates slowly can pile up past a layer. A metal complex's saddle is raised as its reactants are, and any other by the mean of its two sides. There are no hydrogen bonds between unlike species, so NH3 and H2O are hindered too much. In 5678 of our rev-vdW-DF2 calculations of a fragment or a saddle in a layer of another, made after this rule was chosen, the mean rise was 0.52 eV, and 0.80 eV by this rule, whose mean error was 0.50 eV (77% of the rises' mean size). 40% of those layers were of O, CO, Cl or F, and 75% on pure metals. A full layer can jam, since a step's products need their whole size in it, which can give a false lack of growth. Growth can be very sensitive to those sizes: making one residue 7% smaller cut one cycle's a hundredfold, and giving fragments that differ only in H their own sizes, in place of one, moved some onsets by over 200 K, in several functionals alike. The model also assumes that H crowds only H, that bare metal atoms crowd only each other, that a co-reactant's own O, N, halogen, Si, B, Al or Zn species crowd only each other (but for O beside a halide or oxide precursor), and that all the rest crowd each other. In DFT's layers those groups do crowd each other. The assumption stands in for a real layer's defects and for reactions on top of it, so the groups' amounts can add up to more than a real face holds. One further run has a single group. Where a layer was calculated in two cells, and its lone fragment binds more strongly in the wider one than in the narrower, that gain is left out, as is any smaller repulsion."}, "checks_against_measurements": ["This model missed our pass mark against published processes (70% of each outcome right, and temperatures within 50 K, better than guessing their median and 75% in order). So did an earlier version, whose cases guided its changes. It ran at its own doses, on flat faces, and is fitted to no case, but wasn't built blind to any. Growth counted, self-limited or not, at any temperature that the paper tried, unless one foreign solid stayed favoured. The figures are rev-vdW-DF2's. Its new cases are too few for a pass. Of 6 processes that grew the metal, it grew it in 3, but all of those are just old cases with one more dose. In 6 that grew an oxide or a nitride, it grew no metal, but nothing else either. For 7 precursors, its temperatures of decomposition were a mean 219 K from the published ones (42% of the absolute temperature; +162 K with its sign), or 120 K (23%; +40 K) if their carbon can become graphite, against 85 K for guessing their median. Many of the published ones are only upper bounds, and one is disputed. On the old cases, which are no test of the changes, it grew the metal in 19 of the 24 that did (RPBE in 4, and rev-vdW-DF2 in 2 if every adsorbate crowds every other), and wrongly in 3 of the 11 that didn't. It was off by 78 K (16%; +58 K) in 18 lowest reported temperatures of growth, against 47 K for guessing, and by 267 K (50%; +255 K) in 8 of decomposition, or 126 K (24%; +37 K) with graphite, against 86 K. Temperatures outside 50 to 650 °C count as those ends, and without graphite 9 of the 15 precursors didn't decompose below 650 °C. Most of the processes that grew the metal burn the ligands of Ru, Rh or Ir, and none confirms the model's growth from a chloride, or of a silicide or an aluminide.", "Against the tabulated enthalpies of 26 whole reactions of 12 precursors (halides, carbonyls and RuO₄), for each molecule of precursor, the mean absolute error was 1.57 eV (47% of the mean size) in rev-vdW-DF2, 1.59 (47%) in r²SCAN+rVV10, 1.94 (57%) in optB88-vdW and 1.76 (52%) in RPBE. Every one was too far uphill in every method, so the methods' spread doesn't show this error. VASP repeated three of them in all but RPBE, and was a further 0.05 to 0.36 eV uphill (2% to 13% of the error). In rev-vdW-DF2, 93 differences between them of over 0.3 eV (5.1 on average) were 15% off, and 95% had the right sign. So rev-vdW-DF2 missed our pass mark (0.5 eV and 15%). For 3 that burn two precursors' ligands, the mean absolute error was 5.53 eV (8.9% of the mean size) in rev-vdW-DF2, 4.46 (7.1%) in r²SCAN+rVV10, 5.67 (9.1%) in optB88-vdW and 4.88 (7.8%) in RPBE. So rev-vdW-DF2 missed our pass mark (the same).", "Against 15 barriers of small molecules on Ru, Rh, Ir and NiAl, derived from measurements (three are those of functionals that match molecular beams, one of them RPBE), the mean absolute error was 0.41 eV (46% of the mean size) in rev-vdW-DF2, 0.50 (55%) in r²SCAN+rVV10, 0.35 (39%) in optB88-vdW and 0.16 (18%) in RPBE. On average rev-vdW-DF2 put the 7 from the gas 0.56 eV (77%) too low, the 5 splittings on the surface 0.29 eV (31%) too low and the 3 recombinations 0.28 eV (22%) too high. In rev-vdW-DF2, 29 differences between them of over 0.2 eV (0.87 on average) were 58% off, and 86% had the right sign. So rev-vdW-DF2 missed our pass mark (0.2 eV and 25%, with differences under 50% off and 85% right in sign). RPBE met it. Trends between faces are barely tested. No measured case had a halogen, a precursor or a large ligand, or was on Mo or a silicide.", "Against 9 binding energies of H, O and small molecules on Ru, Rh and Ir, derived from measurements, the mean absolute error was 0.33 eV (29% of the mean size) in rev-vdW-DF2, 0.49 (43%) in r²SCAN+rVV10, 0.33 (29%) in optB88-vdW and 0.29 (25%) in RPBE. In rev-vdW-DF2, all of them were too strong. RPBE's error is mostly that of NH₃ and two alkanes, which it binds too weakly or not at all. In rev-vdW-DF2, 7 differences between them of over 0.2 eV (0.61 on average) were 25% off, and 100% had the right sign. So rev-vdW-DF2 missed our pass mark (0.2 eV and 25%, with differences under 50% off and 85% right in sign). Trends between faces are barely tested. No measured case had a halogen, a precursor or a large ligand, or was on Mo or a compound."], "this_network": {"fragments": 80, "steps": {"with a saddle": 118, "with no saddle on their lowest proposed path": 5, "with an estimated top": 3, "dropped, since a fragment of theirs falls apart by itself": 1}, "layers": 21}, "how_steps_are_given": "Each functional's list is the reaction energy and the barrier (electronic, in eV), and log10 of the rate constant per second at 200, 300 and 400 °C. All are for the bare face, and count from reactants that lie apart, so crowding changes them. A rate is the constant times each reactant's coverage, and a landing's is for one site at its dose's pressure. The bonds and the prefactor are rev-vdW-DF2's, and the prefactor goes with the electronic barrier at 300 °C. The lists of fastest steps rank only scissions, chosen transfers and desorption, and not additions or most other reverse steps, which may be faster.", "cycle": {"simulation": "rev-vdW-DF2's at 475 °C", "outcome": "self-limited growth, with solid SiO2 favoured", "its last cycle's balance for each Ni atom, to two figures, without traces but with side reactions, which an endless supply of gas can make huge": "Ni(dmap)2(g) + 2 SiH4(g) → NiSi2(s) + CH3N(CH3)CH2C(CH3)O(g) + 0.25 CH3CHCH2(g) + 0.99 CH3NCH2(g) + 0.19 HCHO(g) + 0.83 C2H2(g) + 4.9 H2(g) + 0.32 CH3(g) + 0.8 H2O(g)", "route": "One closed route along that cycle's net flows, for one unit of NiSi2. Others run beside it, so its net reaction needn't be the balance. On balance this route takes up no H2.", "net": {"reaction": "Ni(dmap)2(g) + 2 SiH4(g) → NiSi2(s) + CH3N(CH3)CH2C(CH3)O(g) + CH3NCH2(g) + 3/2 C2H2(g) + 11/2 H2(g) + H2O(g)", "electronic energy, and free energy at 200, 300 and 400 °C with each gas at 1 bar, in eV": {"rev-vdW-DF2": [4.03, -1.8, -2.84, -3.9], "r²SCAN+rVV10": [4.71, -1.12, -2.17, -3.23], "optB88-vdW": [4.36, -1.47, -2.51, -3.57], "RPBE": [2.96, -2.87, -3.91, -4.97]}, "agreement": "The functionals agree on the sign at 300 °C, where they differ by up to 1.74 eV, or 61% of its mean size.", "by_other_methods": {"about": "Enthalpy at 298 K, partly from measurement. The gases and the solid's free atoms are in each method, in Gaussians, with rev-vdW-DF2's vibrations. The atoms condense by their elements' measured enthalpies of sublimation (CRC Handbook, 2000), and a compound forms from its elements in rev-vdW-DF2. It has no spin–orbit coupling, whose lowering of a heavy atom would put deposition further downhill. No rate or simulation uses it. Against the tabulated enthalpies of 12 reductions of gaseous halides and oxides by H₂, the mean absolute error was 0.46 eV (20% of the mean size) in ωB97M-V, 0.55 (23%) in ωB97M(2) and 0.35 (15%) in CCSD(T). So ωB97M-V missed our pass mark (0.5 eV and 15%). On the 26 reactions by which the slabs' methods were checked, the mean absolute error was 0.72 eV (21% of the mean size) in ωB97M-V, 0.85 (25%) in ωB97M(2) and 0.32 (9.4%) in CCSD(T). On the 3 that burn ligands, the mean absolute error was 1.68 eV (2.7% of the mean size) in ωB97M-V, 1.68 (2.7%) in ωB97M(2) and 0.32 (2.1%) in CCSD(T) (on the 1 that gave a value). No scored case had Rh or Ir. The double hybrid ωB97M(2) can break down on Ni and Co complexes: it gives 4.0 eV for Ni(CO)4 → Ni + 4 CO, over twice CCSD(T)'s 1.9. No scored case had Co.", "enthalpy_at_25_°C_eV": {"CCSD(T)": 3.57, "ωB97M-V": 3.3, "ωB97M(2)": 4.17}}}, "doses": [{"dose": "Ni(dmap)2", "sum": "Ni(dmap)2(g) + 2 Si* → NiSi2(s) + CH3N(CH3)CH2C(CH3)O(g) + CH3NCH2(g) + 3/2 C2H2(g) + 5/2 H2(g) + O*", "steps": [{"step": "Ni(dmap)2(g) → Ni(dmap)2*", "rev-vdW-DF2": [-1.5, 0.0, 3.7, 3.7, 3.6], "r²SCAN+rVV10": [-1.72, 0.0, 3.7, 3.7, 3.6], "optB88-vdW": [-1.69, 0.0, 3.7, 3.7, 3.6], "RPBE": [0.05, 0.05, -3.4, -3.0, -2.7]}, {"step": "Ni(dmap)2* → Ni(CH3N(CH3)CH2C(CH3)O)(dmap)* + H*", "note": "Its top isn't a converged saddle, but is held where a learned potential's was.", "rev-vdW-DF2": [-1.56, 0.63, 9.0, 9.9, 10.6], "r²SCAN+rVV10": [-1.64, 0.41, 11.4, 11.9, 12.3], "optB88-vdW": [-1.55, 0.57, 9.7, 10.5, 11.0], "RPBE": [-0.99, 0.69, 8.4, 9.4, 10.1], "log10_prefactor": 15.5}, {"step": "Ni(CH3N(CH3)CH2C(CH3)O)(dmap)* → Ni(dmap)* + CH3N(CH3)CH2C(CH3)O*", "rev-vdW-DF2": [-1.32, 9.0, 9.7, 10.2], "r²SCAN+rVV10": [-1.32, 0.45, 8.2, 9.0, 9.6], "optB88-vdW": [-1.23, 0.39, 8.9, 9.6, 10.1], "RPBE": [-1.33, 0.4, 8.7, 9.5, 10.0], "bonds_at_the_saddle": "Ni–O 2.02 Å", "log10_prefactor": 13.0}, {"step": "Ni(dmap)* → Ni* + dmap*", "note": "Its lowest proposed path had no saddle. Any further barrier is the height of a pose on that path over the lowest one.", "rev-vdW-DF2": [0.15, 0.58, 8.5, 9.6, 10.4], "r²SCAN+rVV10": [0.15, 0.64, 7.9, 9.1, 10.0], "optB88-vdW": [0.18, 0.56, 8.7, 9.8, 10.6], "RPBE": [0.2, 0.3, 10.8, 11.3, 11.6], "log10_prefactor": 14.7}, {"step": "dmap* → CH3N(CH3)CHCH(CH3)O* + H*", "rev-vdW-DF2": [0.61, 1.4, 1.0, 3.3, 5.0], "r²SCAN+rVV10": [0.58, 1.5, 0.0, 2.5, 4.3], "optB88-vdW": [0.56, 1.38, 1.2, 3.6, 5.2], "RPBE": [0.48, 1.07, 4.5, 6.3, 7.5], "bonds_at_the_saddle": "C–H 2.03 Å", "log10_prefactor": 15.7}, {"step": "CH3N(CH3)CHCH(CH3)O* → CH3N(CH2)CHCH(CH3)O* + H*", "note": "Its lowest proposed path had no saddle. Any further barrier is the height of a pose on that path over the lowest one.", "rev-vdW-DF2": [-0.25, 0.82, 5.1, 6.5, 7.5], "r²SCAN+rVV10": [-0.42, 0.79, 5.4, 6.8, 7.8], "optB88-vdW": [-0.24, 0.83, 4.9, 6.4, 7.5], "RPBE": [-0.11, 0.89, 4.4, 6.0, 7.1], "log10_prefactor": 13.7}, {"step": "CH3N(CH2)CHCH(CH3)O* → CH3CH(O)CHN(CH2)CH2* + H*", "rev-vdW-DF2": [-0.01, 0.86, 4.3, 5.7, 6.7], "r²SCAN+rVV10": [-0.05, 0.83, 4.6, 5.9, 6.8], "optB88-vdW": [-0.05, 0.85, 4.4, 5.8, 6.7], "RPBE": [0.04, 0.94, 3.5, 5.0, 6.1], "bonds_at_the_saddle": "C–H 1.86 Å", "log10_prefactor": 13.2}, {"step": "CH3CH(O)CHN(CH2)CH2* → CH3CHCHN(CH2)CH2* + O*", "rev-vdW-DF2": [0.14, 1.05, 2.9, 4.8, 6.2], "r²SCAN+rVV10": [0.13, 1.07, 2.7, 4.7, 6.0], "optB88-vdW": [0.09, 1.04, 3.0, 4.9, 6.2], "RPBE": [0.03, 1.2, 1.3, 3.5, 5.0], "bonds_at_the_saddle": "C–O 2.02 Å", "log10_prefactor": 14.1}, {"step": "CH3N(CH3)CH2C(CH3)O* → CH3N(CH3)CH2C(CH3)O(g)", "rev-vdW-DF2": [1.9, 1.9, 1.4, 4.7, 7.0], "r²SCAN+rVV10": [2.09, 2.09, -0.7, 3.0, 5.6], "optB88-vdW": [2.01, 2.01, 0.3, 3.8, 6.2], "RPBE": [0.32, 0.32, 13.0, 13.1, 13.1], "log10_prefactor": 21.4}, {"step": "CH3CHCHN(CH2)CH2* → CH2CHCHN(CH2)CH2* + H*", "rev-vdW-DF2": [0.62, 1.22, 1.5, 3.6, 5.0], "r²SCAN+rVV10": [0.58, 1.3, 0.7, 2.9, 4.4], "optB88-vdW": [0.56, 1.2, 1.8, 3.7, 5.1], "RPBE": [0.68, 1.16, 2.2, 4.1, 5.4], "bonds_at_the_saddle": "C–H 1.65 Å", "log10_prefactor": 14.3}, {"step": "CH2CHCHN(CH2)CH2* → CH2NCH2* + CH2CHCH*", "rev-vdW-DF2": [0.0, 1.41, -0.2, 2.2, 4.0], "r²SCAN+rVV10": [-0.12, 1.51, -1.4, 1.3, 3.1], "optB88-vdW": [-0.03, 1.39, 0.0, 2.4, 4.1], "RPBE": [-0.05, 1.33, 0.6, 2.9, 4.5], "bonds_at_the_saddle": "C–N 2.02 Å", "log10_prefactor": 14.6}, {"step": "CH2CHCH* → C2H2* + CH2*", "rev-vdW-DF2": [0.93, 1.98, -7.1, -3.6, -1.1], "r²SCAN+rVV10": [0.99, 2.15, -8.9, -5.0, -2.3], "optB88-vdW": [0.99, 1.96, -6.9, -3.4, -0.9], "RPBE": [1.16, 2.13, -8.7, -4.9, -2.2], "bonds_at_the_saddle": "C–C 2.38 Å", "log10_prefactor": 13.9}, {"step": "CH2* → CH* + H*", "rev-vdW-DF2": [0.52, 1.53, -1.7, 0.9, 2.7], "r²SCAN+rVV10": [0.57, 1.66, -3.1, -0.3, 1.7], "optB88-vdW": [0.45, 1.55, -1.9, 0.7, 2.6], "RPBE": [0.48, 1.54, -1.8, 0.7, 2.6], "bonds_at_the_saddle": "C–H 1.63 Å", "log10_prefactor": 14.3}, {"step": "CH2NCH2* + H* → CH3NCH2*", "rev-vdW-DF2": [-0.17, 0.61, 7.0, 8.1, 8.9], "r²SCAN+rVV10": [0.0, 0.78, 5.1, 6.5, 7.5], "optB88-vdW": [-0.22, 0.59, 7.2, 8.2, 9.0], "RPBE": [-0.42, 0.47, 8.4, 9.3, 9.9], "bonds_at_the_saddle": "C–H 1.77 Å", "log10_prefactor": 13.4}, {"step": "CH3NCH2* → CH3NCH2(g)", "rev-vdW-DF2": [1.36, 1.36, 3.8, 6.1, 7.8], "r²SCAN+rVV10": [1.5, 1.5, 2.3, 4.9, 6.7], "optB88-vdW": [1.41, 1.41, 3.2, 5.7, 7.4], "RPBE": [0.59, 0.59, 11.9, 12.9, 13.1], "log10_prefactor": 18.1}, {"step": "2 CH* → C2H2*", "times": "1/2", "rev-vdW-DF2": [-1.15, 0.94, 3.5, 5.2, 6.4], "r²SCAN+rVV10": [-1.45, 0.92, 3.7, 5.4, 6.6], "optB88-vdW": [-1.03, 1.02, 2.6, 4.5, 5.8], "RPBE": [-1.06, 0.98, 3.1, 4.9, 6.1], "bonds_at_the_saddle": "C–C 2.46 Å", "log10_prefactor": 13.5}, {"step": "C2H2* → C2H2(g)", "times": "3/2", "rev-vdW-DF2": [1.91, 1.91, -2.3, 1.1, 3.5], "r²SCAN+rVV10": [2.12, 2.12, -4.6, -0.8, 1.9], "optB88-vdW": [1.86, 1.86, -1.7, 1.6, 3.9], "RPBE": [1.28, 1.28, 4.4, 6.7, 8.2], "log10_prefactor": 17.9}, {"step": "2 H* → H2*", "times": "5/2", "rev-vdW-DF2": [0.52, 1.32, 0.0, 2.3, 3.9], "r²SCAN+rVV10": [0.79, 1.58, -2.8, 0.0, 1.9], "optB88-vdW": [0.54, 1.36, -0.5, 1.9, 3.5], "RPBE": [0.45, 1.36, -0.5, 1.9, 3.5], "bonds_at_the_saddle": "H–H 1.08 Å", "log10_prefactor": 13.9}, {"step": "H2* → H2(g)", "times": "5/2", "rev-vdW-DF2": [0.05, 0.05, 11.3, 11.2, 11.1], "r²SCAN+rVV10": [0.04, 0.04, 11.4, 11.3, 11.2], "optB88-vdW": [0.06, 0.06, 11.1, 11.1, 11.0], "RPBE": [-0.02, 0.0, 12.0, 11.8, 11.6], "log10_prefactor": 11.6}, {"step": "Ni* → Ni(s)", "reaction_energy_eV": {"rev-vdW-DF2": 0.28, "r²SCAN+rVV10": 0.28, "optB88-vdW": 0.23, "RPBE": 0.4}}, {"step": "1/2 Ni(s) + Si* → 1/2 NiSi2(s)", "times": "2", "reaction_energy_eV": {"rev-vdW-DF2": -0.59, "r²SCAN+rVV10": -0.73, "optB88-vdW": -0.47, "RPBE": -0.49}}]}, {"dose": "SiH4", "sum": "2 SiH4(g) → 4 H2(g) + 2 Si*", "steps": [{"step": "SiH4(g) → SiH4*", "times": "2", "rev-vdW-DF2": [-0.21, 0.0, 5.2, 5.1, 5.1], "r²SCAN+rVV10": [-0.2, 0.0, 5.2, 5.1, 5.1], "optB88-vdW": [-0.26, 0.0, 5.2, 5.1, 5.1], "RPBE": [0.09, 0.09, 3.0, 3.4, 3.7]}, {"step": "SiH4* → SiH3* + H*", "times": "2", "rev-vdW-DF2": [-0.73, 0.81, 3.7, 5.1, 6.1], "r²SCAN+rVV10": [-0.96, 0.76, 4.3, 5.5, 6.5], "optB88-vdW": [-0.71, 0.89, 2.9, 4.5, 5.5], "RPBE": [-0.6, 0.96, 2.2, 3.8, 5.0], "bonds_at_the_saddle": "Si–H 1.74 Å", "log10_prefactor": 12.3}, {"step": "SiH3* → SiH2* + H*", "times": "2", "rev-vdW-DF2": [0.04, 0.74, 4.7, 6.0, 6.9], "r²SCAN+rVV10": [-0.04, 0.82, 3.8, 5.2, 6.3], "optB88-vdW": [0.12, 0.84, 3.6, 5.1, 6.1], "RPBE": [0.11, 0.83, 3.7, 5.1, 6.2], "bonds_at_the_saddle": "Si–H 1.59 Å", "log10_prefactor": 12.5}, {"step": "SiH2* → SiH* + H*", "times": "2", "rev-vdW-DF2": [-0.1, 0.39, 9.5, 10.1, 10.5], "r²SCAN+rVV10": [-0.14, 0.42, 9.1, 9.8, 10.3], "optB88-vdW": [-0.12, 0.42, 9.2, 9.9, 10.3], "RPBE": [-0.13, 9.7, 10.3, 10.7], "bonds_at_the_saddle": "Si–H 1.98 Å", "log10_prefactor": 13.5}, {"step": "SiH* → Si* + H*", "times": "2", "note": "Its lowest proposed path only rose, with no saddle, so the barrier is a lower bound for that path.", "rev-vdW-DF2": [-0.28, 0.14, 11.8, 12.0, 12.2], "r²SCAN+rVV10": [-0.3, 0.19, 11.3, 11.6, 11.8], "optB88-vdW": [-0.32, 0.14, 11.8, 12.0, 12.2], "RPBE": [-0.33, 0.14, 11.8, 12.0, 12.1], "log10_prefactor": 13.2}, {"step": "2 H* → H2*", "times": "4", "values": "as above"}, {"step": "H2* → H2(g)", "times": "4", "values": "as above"}]}, {"dose": "H2", "sum": "H2(g) + O* → H2O(g)", "steps": [{"step": "H2(g) → H2*", "rev-vdW-DF2": [-0.05, 0.0, 5.8, 5.7, 5.7], "r²SCAN+rVV10": [-0.04, 0.0, 5.8, 5.7, 5.7], "optB88-vdW": [-0.06, 0.0, 5.8, 5.7, 5.7], "RPBE": [0.02, 0.02, 5.8, 5.7, 5.7]}, {"step": "H2* → 2 H*", "rev-vdW-DF2": [-0.52, 0.8, 1.8, 3.0, 3.9], "r²SCAN+rVV10": [-0.79, 0.79, 1.9, 3.2, 4.0], "optB88-vdW": [-0.54, 0.83, 1.5, 2.8, 3.7], "RPBE": [-0.45, 0.91, 0.6, 2.1, 3.1], "bonds_at_the_saddle": "H–H 1.08 Å", "log10_prefactor": 10.1}, {"step": "H* + O* → OH*", "rev-vdW-DF2": [-0.78, 0.72, 5.7, 6.9, 7.8], "r²SCAN+rVV10": [-0.86, 0.81, 4.8, 6.1, 7.1], "optB88-vdW": [-0.68, 0.81, 4.7, 6.1, 7.1], "RPBE": [-0.75, 0.88, 4.0, 5.5, 6.6], "bonds_at_the_saddle": "O–H 1.48 Å", "log10_prefactor": 13.3}, {"step": "OH* + H* → H2O*", "rev-vdW-DF2": [1.16, 1.65, -4.2, -1.2, 0.8], "r²SCAN+rVV10": [1.35, 1.85, -6.3, -3.0, -0.6], "optB88-vdW": [1.26, 1.77, -5.5, -2.4, -0.1], "RPBE": [1.13, 1.73, -5.1, -2.0, 0.2], "bonds_at_the_saddle": "O–H 1.32 Å", "log10_prefactor": 13.2}, {"step": "H2O* → H2O(g)", "rev-vdW-DF2": [0.26, 0.26, 12.7, 13.0, 13.1], "r²SCAN+rVV10": [0.35, 0.35, 11.8, 12.2, 12.5], "optB88-vdW": [0.25, 0.25, 12.9, 13.1, 13.1], "RPBE": [-0.05, 0.0, 13.0, 13.1, 13.1], "log10_prefactor": 15.3}]}]}, "competing_reactions": {"fastest_steps_of_each_reactant_and_ligand": {"Ni(dmap)2*": [{"step": "Ni(dmap)2* → Ni(CH3N(CH3)CH2C(CH3)O)(dmap)* + H*", "values": "as above"}, {"step": "Ni(dmap)2* → Ni(dmap)* + dmap*", "rev-vdW-DF2": [-3.48, 0.68, 6.1, 7.3, 8.2], "r²SCAN+rVV10": [-3.6, 0.48, 8.3, 9.1, 9.7], "optB88-vdW": [-3.34, 0.61, 6.8, 7.9, 8.7], "RPBE": [-3.08, 0.76, 5.3, 6.6, 7.6], "bonds_at_the_saddle": "Ni–N 2.08 Å", "log10_prefactor": 13.3}, {"step": "Ni(dmap)2* → Ni(dmap)2(g)", "rev-vdW-DF2": [1.5, 1.5, 3.5, 6.0, 7.8], "r²SCAN+rVV10": [1.72, 1.72, 1.2, 4.1, 6.2], "optB88-vdW": [1.69, 1.69, 1.5, 4.4, 6.4], "RPBE": [-0.05, 0.0, 13.0, 13.1, 13.1], "log10_prefactor": 19.3}], "SiH4*": [{"step": "SiH4* → SiH4(g)", "rev-vdW-DF2": [0.21, 0.21, 12.0, 12.1, 12.2], "r²SCAN+rVV10": [0.2, 0.2, 12.0, 12.2, 12.3], "optB88-vdW": [0.26, 0.26, 11.4, 11.7, 11.9], "RPBE": [-0.09, 0.0, 13.0, 13.1, 13.1], "log10_prefactor": 14.0}, {"step": "SiH4* → SiH3* + H*", "values": "as above"}], "H2*": [{"step": "H2* → H2(g)", "values": "as above"}, {"step": "H2* → 2 H*", "values": "as above"}], "dmap*": [{"step": "dmap* → CH3N(CH3)CHCH(CH3)O* + H*", "values": "as above"}, {"step": "dmap* → CH3N(CH3)CH2C(CH3)O* + H*", "rev-vdW-DF2": [0.61, 1.6, -1.9, 0.8, 2.7], "r²SCAN+rVV10": [0.63, 1.58, -1.7, 0.9, 2.8], "optB88-vdW": [0.57, 1.58, -1.8, 0.9, 2.8], "RPBE": [0.76, 1.6, -1.9, 0.8, 2.7], "bonds_at_the_saddle": "C–H 2.25 Å", "log10_prefactor": 14.8}]}, "the_precursor_alone": {"about": "One dose and purge of the precursor on the clean face at 400 °C, in rev-vdW-DF2's simulation.", "gases_given_off_less_taken_up_per_nm2": {"H2(g)": 11, "CH3NCH2(g)": 10, "Ni(dmap)2(g)": -10, "CH3N(CH3)CH2C(CH3)O(g)": 10, "CH3CHCH2(g)": 9.8, "C2H2(g)": 0.2, "C2H4(g)": 0.029}, "left_on_each_nm2": {"O*": 10, "CH2CHCH*": 0.27}, "one_of_its_routes": "1/3 NiSi2(s) + Ni(dmap)2(g) → 2/3 Ni2Si(s) + CH3N(CH3)CH2C(CH3)O(g) + CH3CHCH2(g) + CH3NCH2(g) + H2(g) + O*", "steps": [{"step": "Ni(dmap)2(g) → Ni(dmap)2*", "values": "as above"}, {"step": "Ni(dmap)2* → Ni(CH3N(CH3)CH2C(CH3)O)(dmap)* + H*", "values": "as above"}, {"step": "Ni(CH3N(CH3)CH2C(CH3)O)(dmap)* → Ni(dmap)* + CH3N(CH3)CH2C(CH3)O*", "values": "as above"}, {"step": "Ni(dmap)* → Ni* + dmap*", "values": "as above"}, {"step": "dmap* → CH3N(CH3)CHCH(CH3)O* + H*", "values": "as above"}, {"step": "CH3N(CH3)CHCH(CH3)O* → CH3N(CH2)CHCH(CH3)O* + H*", "values": "as above"}, {"step": "CH3N(CH2)CHCH(CH3)O* → CH3CH(O)CHN(CH2)CH2* + H*", "values": "as above"}, {"step": "CH3CH(O)CHN(CH2)CH2* → CH3CHCHN(CH2)CH2* + O*", "values": "as above"}, {"step": "CH3N(CH3)CH2C(CH3)O* → CH3N(CH3)CH2C(CH3)O(g)", "values": "as above"}, {"step": "CH3CHCHN(CH2)CH2* → CH2CHCHN(CH2)CH2* + H*", "values": "as above"}, {"step": "CH2CHCHN(CH2)CH2* → CH2NCH2* + CH2CHCH*", "values": "as above"}, {"step": "CH2NCH2* + H* → CH3NCH2*", "values": "as above"}, {"step": "CH2CHCH* + H* → CH3CHCH*", "rev-vdW-DF2": [-0.1, 0.98, 2.8, 4.6, 5.9], "r²SCAN+rVV10": [0.04, 1.16, 0.9, 3.0, 4.5], "optB88-vdW": [-0.08, 1.03, 2.3, 4.2, 5.5], "RPBE": [-0.33, 1.03, 2.3, 4.2, 5.5], "bonds_at_the_saddle": "C–H 1.74 Å", "log10_prefactor": 13.2}, {"step": "CH3CHCH* + H* → CH3CHCH2*", "rev-vdW-DF2": [-0.3, 1.04, 1.2, 3.0, 4.3], "r²SCAN+rVV10": [-0.2, 1.16, -0.1, 1.9, 3.4], "optB88-vdW": [-0.26, 1.16, -0.1, 1.9, 3.4], "RPBE": [-0.08, 1.38, -2.4, 0.0, 1.7], "bonds_at_the_saddle": "C–H 1.70 Å", "log10_prefactor": 12.2}, {"step": "CH3CHCH2* → CH3CHCH2(g)", "rev-vdW-DF2": [1.07, 1.07, 7.2, 9.0, 10.3], "r²SCAN+rVV10": [1.23, 1.23, 5.4, 7.6, 9.1], "optB88-vdW": [1.1, 1.1, 6.8, 8.7, 10.1], "RPBE": [0.33, 0.33, 13.0, 13.1, 13.1], "log10_prefactor": 18.4}, {"step": "CH3NCH2* → CH3NCH2(g)", "values": "as above"}, {"step": "2 H* → H2*", "values": "as above"}, {"step": "H2* → H2(g)", "values": "as above"}, {"step": "Ni* → Ni(s)", "values": "as above"}, {"step": "2/3 NiSi2(s) → 1/3 Ni2Si(s) + Si*", "times": "2", "reaction_energy_eV": {"rev-vdW-DF2": 0.22, "r²SCAN+rVV10": 0.38, "optB88-vdW": 0.13, "RPBE": 0.14}}, {"step": "1/2 Ni(s) + Si* → 1/2 NiSi2(s)", "times": "2", "values": "as above"}]}, "by_thermodynamics": {"about": "Each reactant's most favourable overall reaction by itself or with the film, whatever its rate, among the calculated solids and this network's gases, by rev-vdW-DF2's free energy at 300 °C.", "Ni(dmap)2": {"reaction": "27/2 NiSi2(s) + Ni(dmap)2(g) → 1/2 Si3N4(s) + 29/2 NiSi(s) + SiO2(s) + 10 SiC(s) + 12 H2(g)", "electronic energy, and free energy at 200, 300 and 400 °C with each gas at 1 bar, in eV": {"rev-vdW-DF2": [-12.47, -20.58, -21.72, -22.88], "r²SCAN+rVV10": [-12.01, -20.13, -21.27, -22.43], "optB88-vdW": [-14.07, -22.19, -23.32, -24.49], "RPBE": [-8.52, -16.64, -17.78, -18.94]}, "agreement": "The functionals agree on the sign at 300 °C, where they differ by up to 5.54 eV, or 26% of its mean size."}, "SiH4": {"reaction": "SiH4(g) → Si(s) + 2 H2(g)", "electronic energy, and free energy at 200, 300 and 400 °C with each gas at 1 bar, in eV": {"rev-vdW-DF2": [-0.24, -0.74, -0.84, -0.94], "r²SCAN+rVV10": [-0.18, -0.69, -0.78, -0.88], "optB88-vdW": [-0.2, -0.7, -0.8, -0.9], "RPBE": [0.0, -0.51, -0.6, -0.7]}, "agreement": "The functionals agree on the sign at 300 °C, where they differ by up to 0.24 eV, or 32% of its mean size."}, "H2": "none"}, "decomposition_in_the_gas": {"method": "Single points in Gaussian bases in our DFT code, on PBE0-D3(BJ) structures, for the single steps that a search with the learned potential OrbMol-v2 found likeliest. Saddles have transition-state theory's rates, and bonds that break without one a ceiling, from rejoining at every collision. The rates are for 10 Pa of the vapour in 100 Pa of N2, and are forward ones alone, so less is lost where the products rejoin. Surfaces, chains and routes of several steps aren't counted, and can be far faster. Against 5 measured rates of silanes' and aluminium alkyls' eliminations at high pressure, the rates were off by a mean factor of 18.1 in ωB97M-V, 19.8 in PBE0-D3(BJ) and 86.0 in r²SCAN-D4. As free-energy barriers, in ωB97M-V, 8 differences between them of over 0.2 eV (0.68 on average) were 29% off, and 100% had the right sign. So ωB97M-V missed our pass mark (tenfold, with differences under 50% off and 85% right in sign). No transition metal's rate was checked, nor the slowing at low pressure. These rates aren't in the simulation.", "Ni(dmap)2": {"fastest_at_400_°C": "Ni(dmap)2 → NiH(dmap) + CH3N(CH3)CH2C(CH3)O", "doubts": ["Some of these results are doubtful; see the notes after them."], "log10 of the calculated channels' forward rate per second at 200, 300 and 400 °C": {"ωB97M-V": [-4.7, -1.4, 0.9], "PBE0-D3(BJ)": [-3.3, -0.3, 1.9], "r²SCAN-D4": [-3.3, 0.2, 2.5], "ωB97M(2)": [-8.7, -3.2, 0.1], "CCSD(T)": [-6.8, -1.6, 0.8]}, "notes_on_the_results": {"doubts": ["The total lacks Ni(dmap)2 → Ni(dmap)(CH3) + CH3N(CH3)CH2CHO, which has no rate but may be faster.", "The fastest channel, Ni(dmap)2 → NiH(dmap) + CH3N(CH3)CH2C(CH3)O, needs a change of spin, so its real rate may be lower by many powers of ten.", "ωB97M-V's energy of Ni(dmap)2 → NiH(dmap) + CH3N(CH3)CH2C(CH3)O is 44 kJ/mol below CCSD(T)'s 293 (both electronic), so the main value is unsure.", "The energy of Ni(dmap)2 → NiH(dmap) + CH3N(CH3)CH2C(CH3)O by ωB97M(2) lies 49 kJ/mol outside the other functionals' 243 to 262 (all electronic). Either side may be wrong."]}}, "SiH4": {"fastest_at_400_°C": "SiH4 → SiH2 + H2", "doubts": ["This molecule is one of the check's. At 837 °C and high pressure, ωB97M-V's rate for single molecules is 7.4 times too slow."], "log10 of the calculated channels' forward rate per second at 200, 300 and 400 °C": {"ωB97M-V": [-13.9, -9.4, -6.3], "PBE0-D3(BJ)": [-14.8, -10.2, -6.9], "r²SCAN-D4": [-15.2, -10.5, -7.2], "ωB97M(2)": [-14.9, -10.2, -7.0], "CCSD(T)": [-14.4, -9.8, -6.7]}}, "H2": {"fastest_at_400_°C": "H2 → 2 H", "log10 of a ceiling on the calculated channels' forward rate per second at 200, 300 and 400 °C": {"ωB97M-V": [-39.8, -31.6, -25.8], "PBE0-D3(BJ)": [-38.0, -30.1, -24.5], "r²SCAN-D4": [-39.4, -31.3, -25.6], "ωB97M(2)": [-39.8, -31.6, -25.8], "CCSD(T)": [-40.2, -31.9, -26.1]}}}}, "simulated_growth": {"about": "Simulated every 25 °C. Growth is the metal's atoms a nm² in the last cycle, and counts from 0.15. It's unlimited, as in chemical vapour deposition, if it's over 30 or if a dose of the precursor by itself still deposits over a quarter as much after 200 to 1,900 s of it, on the shared steps, which lack any traps or routes that this cycle's add. That deposit may then still be changing, by tenfold or more. What one reactant deposits otherwise is named at about that share, and etching is a net loss of the metal. Such rates assume an endless supply of gas. Self-limited growth needn't be saturated, since the cycle may clear the residues that stop a reactant by itself. A window is where growth is self-limited, the metal's share of the deposit is within 9 at.% of the film's, the precursor doesn't go on depositing with its residues, and no foreign solid is named. One is named only if it's favoured at the end of every dose (in unlimited growth, of the precursor's), among the elements and the incomplete set of compounds, nearly all binary, that were calculated. The face also has to hold over one atom a nm² of each of its foreign elements, even if only in whole ligands, so a solid may be favoured within a window too. Of several, the one that gains most for each of its atoms is named, though another may be more stable. Where the cycles swing, and no solid passes that test in all of them, one that passes it in over half of them is named. All four functionals put every checked deposition from a halide, a carbonyl or RuO4 too far uphill, by about half of its enthalpy's mean size, so a lack of growth, or etching, may be false even where they agree.", "doubt": "Any metal from the precursor by itself grows at this compound face's rates, though it would soon cover the face, so such growth may be false. The precursor's carbon has no sink in the model's main runs, so any that stays shuts the face, and limits the growth by assumption. A lack of deposition by the precursor alone, or a window's upper end, is therefore no sign that it's stable. In the other limit, if its carbon can also become graphite with no barrier, which may be too easy, the precursor alone still stops up to 650 °C in rev-vdW-DF2. Other residues, or fragments that don't reach bare C, can still shut the face, so that is no sign of stability either. At 225 °C in optB88-vdW the cycles don't settle, but swing, and their mean is given. Such swings need the model's uniform layer, and may not be real. Near or below the simulated amounts of O*, DFT's layers rebuild the face or react, so their saturation is unsure, and a real face may go on reacting.", "rev-vdW-DF2": {"outcomes": {"50 to 450 °C": "no growth of NiSi2, with solid SiO2 favoured", "475 to 575 °C": "self-limited growth, with solid SiO2 favoured", "600 to 650 °C": "unlimited growth, with solid SiO2 favoured"}, "°C": [100, 150, 200, 250, 300, 350, 400], "Ni in a cycle": [0, 0, 0, 0.0058, 0, 0.0054, 0.028], "Si in a cycle": [0, 0, 0.023, 0.012, 0, 0.011, 0.056], "Ni from the precursor alone, with no sink for its carbon": [0, 0, 0, 0.021, 0, 0, 0.005], "Ni from the precursor alone, if its residues can form solids, and its carbon graphite, with no barrier": [0, 0, 0, 0.021, 0, 0, 0], "still_changing_in_the_last_cycle": "225 to 250 °C", "earlier_cycles_that_did_grow_where_the_last_doesn't,_if_ten_or_more": {"250 °C": 20, "275 °C": 13, "300 °C": 12}, "C left in broken ligands by its first dose": [6.4, 12, 17, 12, 6.0, 2.5, 0.86], "at_400_°C_where_the_cycles_give_no_growth": {"left_on_each_nm2": {"Si*": 16, "O*": 11}, "most_limiting_step": "OH* + H* → H2O*, in the dose and purge of H2. Its barrier on the bare face is 1.65 eV. Made ten times faster both ways, it raises the growth a few cycles later from 0.028 to 0.52, the most of 26 tried that pile up no residue. Over the last 20 of 200 more cycles the mean growth is 0.59 with that haste, and 0.028 without."}}, "r²SCAN+rVV10": {"outcomes": {"50 to 450 °C": "no growth of NiSi2, with solid SiO2 favoured", "475 to 650 °C": "self-limited growth, with solid SiO2 favoured"}, "°C": [100, 150, 200, 250, 300, 350, 400], "Ni in a cycle": [0, 0, 0, 0.0092, 0.013, 0.011, 0.04], "Si in a cycle": [0, 0, 0.012, 0.018, 0.025, 0.021, 0.081], "Ni from the precursor alone, with no sink for its carbon": [0, 0, 0, 0, 0.024, 0, 0], "Ni from the precursor alone, if its residues can form solids, and its carbon graphite, with no barrier": [0, 0, 0, 0, 0.024, 0, 0], "still_changing_in_the_last_cycle": "250 and 300 °C", "earlier_cycles_that_did_grow_where_the_last_doesn't,_if_ten_or_more": {"300 °C": 24, "325 °C": 13, "350 °C": 10}, "C left in broken ligands by its first dose": [8.9, 10, 20, 19, 16, 5.8, 2.7], "at_400_°C_where_the_cycles_give_no_growth": {"left_on_each_nm2": {"Si*": 16, "O*": 11}, "most_limiting_step": "OH* + H* → H2O*, in the dose and purge of H2. Its barrier on the bare face is 1.85 eV. Made ten times faster both ways, it raises the growth a few cycles later from 0.04 to 0.75, the most of 19 tried that pile up no residue. Over the last 20 of 200 more cycles the mean growth is 0.83 with that haste, and 0.04 without."}}, "optB88-vdW": {"outcomes": {"50 to 525 °C": "no growth of NiSi2, with solid SiO2 favoured", "550 to 650 °C": "unlimited growth, with solid SiO2 favoured"}, "°C": [100, 150, 200, 250, 300, 350, 400], "Ni in a cycle": [0, 0, 0, 0, 0, 0, 0], "Si in a cycle": [0, 0, 0, 0.048, 0, 0, 0], "Ni from the precursor alone, with no sink for its carbon": [0, 0, 0, 0.027, 0.013, 0.014, 0.019], "Ni from the precursor alone, if its residues can form solids, and its carbon graphite, with no barrier": [0, 0, 0, 0.027, 0.013, 0.014, 0.019], "still_changing_in_the_last_cycle": "275 °C", "earlier_cycles_that_did_grow_where_the_last_doesn't,_if_ten_or_more": {"250 °C": 18, "275 °C": 14, "300 °C": 12}, "where_the_layer_swings_from_cycle_to_cycle_so_that_the_last_ones'_mean_is_given": "225 °C", "C left in broken ligands by its first dose": [6.4, 16, 20, 18, 7.1, 6.2, 3.5], "at_400_°C_where_the_cycles_give_no_growth": {"left_on_each_nm2": {"Si*": 16, "O*": 11}, "most_limiting_step": "OH* + H* → H2O*, in the dose and purge of H2. Its barrier on the bare face is 1.77 eV. Made ten times faster both ways, it raises the growth a few cycles later from 0.0015 to 0.0066, the most of 28 tried that pile up no residue. Over the last 20 of 200 more cycles the mean growth is 0.0079 with that haste, and 0.0015 without."}}, "RPBE": {"outcomes": {"50 to 650 °C": "no growth of NiSi2"}, "°C": [100, 150, 200, 250, 300, 350, 400], "Ni in a cycle": [0, 0, 0, 0, 0, 0, 0], "Si in a cycle": [0, 0, 0, 0, 0, 0, 0], "Ni from the precursor alone, with no sink for its carbon": [0, 0, 0, 0, 0, 0, 0], "Ni from the precursor alone, if its residues can form solids, and its carbon graphite, with no barrier": [0, 0, 0, 0, 0, 0, 0], "still_changing_in_the_last_cycle": "525 °C", "C left in broken ligands by its first dose": [0, 0, 0, 0, 0, 0, 0], "at_400_°C_where_the_cycles_give_no_growth": {"left_on_each_nm2": {"Si*": 1.5}, "most_limiting_step": "Ni(dmap)2* → Ni(CH3N(CH3)CH2C(CH3)O)(dmap)* + H*, in the dose and purge of Ni(dmap)2. Its barrier on the bare face is 0.69 eV. Made ten times faster both ways, it raises the growth a few cycles later from 5.8e-05 to 0.00057, the most of 26 tried that pile up no residue. Over the last 20 of 200 more cycles the mean growth is 0.00054 with that haste, and 5.8e-05 without."}}, "rev-vdW-DF2, if every adsorbate crowds every other": {"50 to 500 °C": "no growth of NiSi2, with solid SiO2 favoured", "525 to 650 °C": "self-limited growth, off the film's composition, with solid SiO2 favoured"}}, "one_simulated_cycle": {"about": "Cycle 19 of rev-vdW-DF2's simulation at 475 °C, on each nm². Only the largest amounts are given.", "doses": [{"dose": "Ni(dmap)2", "gases_given_off_less_taken_up": {"H2(g)": 0.45, "CH3N(CH3)CH2C(CH3)O(g)": 0.25, "Ni(dmap)2(g)": -0.25, "CH3NCH2(g)": 0.25, "C2H2(g)": 0.21, "CH3(g)": 0.067, "CH3CHCH2(g)": 0.062}, "left_after_its_purge": {"Si*": 15, "O*": 11}, "change_in_solids": {"NiSi2(s)": 0.24}}, {"dose": "SiH4", "gases_given_off_less_taken_up": {"H2(g)": 0.96, "SiH4(g)": -0.5, "CH3(g)": 0.012, "H2O(g)": 0.011, "HCHO(g)": 0.0098}, "left_after_its_purge": {"Si*": 16, "O*": 11}, "change_in_solids": {}}, {"dose": "H2", "gases_given_off_less_taken_up": {"H2(g)": -0.19, "H2O(g)": 0.18}, "left_after_its_purge": {"Si*": 16, "O*": 11}, "change_in_solids": {}}]}, "simulated_window_up_to_400_°C": {"rev-vdW-DF2": "none", "r²SCAN+rVV10": "none", "optB88-vdW": "none", "RPBE": "none", "agreement": "No functional has one.", "rev-vdW-DF2, if every adsorbate crowds every other": "none"}}